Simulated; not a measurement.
{"formula": "BaSrRh2Si2", "space_group": "P4mm", "property": "plasma frequency and Fermi velocity", "method": {"name": "r²SCAN+rVV10", "program": "The DFT code and BoltzTraP2 26.3.1", "known_error": "In our tests on 28 metals, its plasma frequencies missed the measured ones by 13% in the median and were mostly too high, most of all in the magnets Fe and FeSn, at 1.7 and 2.6 times the measured."}, "notes": ["BoltzTraP2 interpolated the bands from 135 irreducible k-points. The sums over the Fermi surface are at 300 K, without spin–orbit coupling. The plasma frequency is Drude's, unscreened. All electrons are taken to have one mean free path λ, which isn't calculated. Correlations that make electrons heavier are left out."], "structure": {"cell": {"a": 4.079, "c": 9.373}, "sites": [["Ba", "1a", 0, 0, 0], ["Sr", "1b", 0.5, 0.5, 0.3985], ["Rh", "2c", 0.5, 0, 0.6853], ["Si", "1a", 0, 0, 0.557], ["Si", "1b", 0.5, 0.5, 0.8141]], "relaxed_in": "r²SCAN+rVV10", "starting_structure": "a calculated one from the Open Quantum Materials Database"}, "values": {"plasma_frequency_eV": 2.8, "rms_fermi_velocity_1e5_m_per_s": 4.13, "resistivity_times_mean_free_path_1e-16_ohm_m2": 26.8, "lowest_plasma_frequency_eV": 2.62, "highest_plasma_frequency_eV": 3.14, "resistivity_times_mean_free_path_along_best_axis_1e-16_ohm_m2": 21.8, "resistivity_times_mean_free_path_along_worst_axis_1e-16_ohm_m2": 30.4}, "ground_state": {"method": "r²SCAN+rVV10", "program": "dft", "energy_above_hull_meV_per_atom": 2, "magnetic_order": "none"}, "notes_on_the_results": {"notes": ["The plasma frequency is 2.62 eV in the ab plane and 3.14 along c, with a root mean square of 2.80. On their own k-mesh, these sums have 0.46 states per eV and atom at the Fermi level.", "The resistivity times λ is 30.4 × 10⁻¹⁶ Ω m² in the ab plane and 21.8 along c, with a harmonic mean of 26.8."]}, "run_times": {"this_property": ["r²SCAN+rVV10 single point with band energies (6 atoms, 294 k-points, bands at 60 k-points): 19 s on 4 vCPUs (AMD EPYC).", "r²SCAN+rVV10 single point with band energies, 2 runs (6 atoms, 294 k-points): 11 s (bands at 135 k-points) and 11 s (bands at 320 k-points) on 16 vCPUs (AMD EPYC).", "BoltzTraP2, band interpolation and Boltzmann transport, 2 runs (6 atoms, 4 bands): 2 s (60 irreducible k-points) and 2 s (135 irreducible k-points) on 4 vCPUs (AMD EPYC).", "Together these used 7.4 vCPU-minutes."]}}